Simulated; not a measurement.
{"formula": "HfMnNiAl5", "space_group": "I4mm", "property": "relaxed structure and formation energy", "method": {"name": "r²SCAN", "program": "dft", "known_error": "On magnetic metals in our tests, it missed measured formation enthalpies by 0.08 eV per atom and volumes by 2% on average. Its competing phases and elements may have used any of our builds. Put on one zero, their energies agreed within 0.13 meV per atom in nine of ten, but about one magnetic run in fifty ended in another state."}, "notes": ["A learned potential took the relaxation's first steps, and DFT finished it. No distortion of lower symmetry was looked for, except any that an order of spins or orbitals brings, so the crystal may be unstable against one.", "The values with spin–orbit coupling rest on a further run, with no atom moved and the spins started along c. All the others leave it out.", "The hull is built from a list of measured and predicted phases of these elements, in the same method. Most of those were relaxed by a learned potential and then loosely by DFT, which in a few left the potential's cell as it was.", "In our tests the cohesive energies of 22 transition metals missed by 0.4 eV per atom on average, and a compound carries its elements' errors in proportion.", "The states at the Fermi level are averaged over about 0.1 eV.", "A label such as Al1 counts that element's sites, in the structure's order.", "Our list of phases has no other structure of this formula, so none was compared.", "r²SCAN can give a metal moments that are too large, or that the real one lacks, and can choose the wrong order."], "values": {"formation_energy_eV_per_atom": -0.43, "energy_above_hull_meV_per_atom": 60, "cohesive_energy_eV_per_atom": 4.46, "band_gap_eV": 0.0, "states_at_fermi_level_per_eV_per_atom": 0.56, "unenhanced_sommerfeld_coefficient_mJ_per_K2_per_mol_of_atoms": 1.33, "density_g_per_cm3": 5.98, "volume_Å3_per_atom": 14.82, "magnetic_order": "ferromagnetic", "kind_of_order_is_decided_in_this_method": true, "net_moment_μB_per_formula_unit": 3.14, "formation_energy_with_spin_orbit_eV_per_atom": -0.43, "band_gap_with_spin_orbit_eV": 0.0, "states_at_fermi_level_with_spin_orbit_per_eV_per_atom": 0.55, "dimensions_of_bonding": 3, "is_polar": true, "nearest_neighbours_Å": {"Ni–Al": 2.48, "Mn–Al": 2.51, "Hf–Al": 2.82}, "neighbours": {"Hf": "12 Al (4 at 2.82, 4 at 2.87 and 4 at 2.95 Å) [cuboctahedron]", "Mn": "8 Al (4 at 2.51 and 4 at 2.61 Å) and 4 Ni at 2.83 Å [cuboctahedron]", "Ni": "8 Al (4 at 2.48 and 4 at 2.64 Å) and 4 Mn at 2.83 Å [cuboctahedron]", "Al1": "4 Hf at 2.82 Å and 8 Al (4 at 2.87 and 4 at 2.95 Å) [cuboctahedron]", "Al2": "2 Mn at 2.51 Å, 2 Ni at 2.64 Å, 6 Al (4 at 2.82 and 2 at 2.95 Å) and 2 Hf at 2.87 Å", "Al3": "2 Ni at 2.48 Å, 2 Mn at 2.61 Å, 6 Al (4 at 2.82 and 2 at 2.87 Å) and 2 Hf at 2.95 Å"}, "shortest_distances_of_other_pairs_Å": {"Hf–Mn": 3.59, "Hf–Ni": 3.66, "Hf–Hf": 3.99, "Mn–Mn": 3.99, "Ni–Ni": 3.99}, "lowest_mixture_of_other_formulas": [{"formula": "HfMn2Al5", "space_group": "I4/mmm", "share_of_atoms": 0.5, "formation_energy_eV_per_atom": -0.388, "structure_is_by_analogy": true}, {"formula": "Ni2Al3", "space_group": "P-3m1", "share_of_atoms": 0.312, "formation_energy_eV_per_atom": -0.64, "structure_is_from": "the Materials Project"}, {"formula": "HfAl2", "space_group": "P6_3/mmc", "share_of_atoms": 0.188, "formation_energy_eV_per_atom": -0.512, "structure_is_from": "the Materials Project"}], "energy_above_that_mixture_meV_per_atom": 60}, "structure": {"cell": {"a": 3.987, "c": 14.912}, "sites": [["Hf", "2a", 0, 0, 0], ["Mn", "2a", 0, 0, 0.2406], ["Ni", "2a", 0, 0, 0.7548], ["Al", "2a", 0, 0, 0.4924], ["Al", "4b", 0, 0.5, 0.1386], ["Al", "4b", 0, 0.5, 0.354]], "relaxed_in": "r²SCAN", "before_relaxation": {"source": "a calculated one from the Open Quantum Materials Database", "space_group": "I4mm", "cell": {"a": 3.96, "c": 15.115}, "sites": [["Hf", "2a", 0, 0, 0], ["Mn", "2a", 0, 0, 0.2373], ["Ni", "2a", 0, 0, 0.7518], ["Al", "2a", 0, 0, 0.4927], ["Al", "4b", 0, 0.5, 0.1398], ["Al", "4b", 0, 0.5, 0.3505]]}}, "notes_on_the_results": {"notes": ["The formation energy is relative to hcp Hf, antiferromagnetic δ-Mn (lower in r²SCAN than its usual form), ferromagnetic fcc Ni and fcc Al."]}, "run_times": {"relaxation_and_ground_state": ["The learned potential PET-OMat, first guess at the structure, which DFT may not use (8 atoms): 10 s on 4 vCPUs (AMD EPYC).", "r²SCAN single point, 7 runs (spin-polarised): from 9 s (8 atoms, 72 k-points) to 36 s (16 atoms, 196 k-points, light settings) on 4 vCPUs (Intel Xeon), summing to 2.5 min.", "r²SCAN single point, 5 runs (spin-polarised): from 14 s (16 atoms, 200 k-points, light settings) to 1.9 min (32 atoms, 196 k-points) on 16 vCPUs (Intel Xeon), summing to 4.0 min.", "r²SCAN relaxation, 4 runs (spin-polarised): from 15 s (8 atoms, 400 k-points, 7 steps) to 87 s (32 atoms, 98 k-points, 6 steps) on 16 vCPUs (Intel Xeon), summing to 2.7 min.", "r²SCAN single point with band energies (8 atoms, 784 k-points, bands at 172 k-points, spin-polarised): 34 s on 16 vCPUs (Intel Xeon).", "r²SCAN single point with density of states (8 atoms, 144 k-points, 1,152-point k-mesh for the density of states, spin-polarised): 25 s on 4 vCPUs (Intel Xeon).", "r²SCAN+SOC single point with density of states (8 atoms, 144 k-points, 1,152-point k-mesh for the density of states): 17 s on 16 vCPUs (Intel Xeon).", "Together these used 2.2 vCPU-hours."]}}